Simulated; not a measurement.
{"formula": "CrN", "space_group": "Pmmn", "property": "magnetic moments under pressure", "method": {"name": "r²SCAN, from cells of slightly less and more volume with the shape and atoms relaxed, at 0 K", "program": "dft", "known_error": "In our tests of r²SCAN on three strongly magnetic metals, the net moment's fall with pressure was within 12% of the measured one in two of them, but three times too small in YFe₂, and in 29 crystals whose d ln m/d ln V was 1 or more, another meta-GGA found no magnetic order in half, and typically differed by a factor of two in the rest."}, "notes": ["r²SCAN can give V, Cr or Mn moments that are too large, or that the real metal lacks, and may then make it far too soft. In one test, on ten metals in which a third or more of the atoms were of those elements and had at least 1 μB, three bulk moduli were 24 to 43% below the measured ones, and the rest within 18%.", "The remaining notes are on the crystal's structure and ground state.", "r²SCAN can give a metal moments that are too large, or that the real one lacks, and can choose the wrong order."], "structure": {"origin_choice": 2, "cell": {"a": 3.1, "b": 9.726, "c": 4.464}, "sites": [["Cr", "2a", 0.25, 0.25, 0.0903], ["Cr", "4e", 0.25, 0.6046, 0.4447], ["N", "2b", 0.25, 0.75, 0.1645], ["N", "4e", 0.25, 0.0868, 0.3168]], "relaxed_in": "r²SCAN", "starting_structure": "a calculated one from the Alexandria database"}, "values": {"log_moment_slope_with_log_volume": 1.41, "hydrostatic_bulk_modulus_GPa": 139}, "measured": ["Measured on CrN (Pnma): bulk modulus 243 GPa (zero-pressure modulus from compression)."], "ground_state": {"method": "r²SCAN", "program": "dft", "energy_above_hull_meV_per_atom": 284, "magnetic_order": "antiferromagnetic"}, "notes_on_the_results": {"notes": ["With 2% less and more volume (steps of 0.02 in ln V), and the shape and atoms relaxed, in the same magnetic order, the pressure changes by +2.87 and −2.68 GPa, which is a bulk modulus of 139 GPa. Each 1% of volume changes a by 0.31%, b by 0.18% and c by 0.51%.", "The integral of the spin density's size, which is 1.16 μB per atom, changes by −2.87% when squeezed and by +2.76% when stretched, so d ln m/d ln V is 1.41.", "The remaining notes are on the crystal's structure and ground state.", "The crystal lies 284 meV per atom above another structure of this formula, a measured one (COD 9016422) in space group Fm-3m."]}, "run_times": {"this_property": ["r²SCAN relaxation in a fixed cell, 8 runs (12 atoms, 672 k-points, spin-polarised): from 58 s (3 steps) to 2.6 min (5 steps) on 16 vCPUs (Intel Xeon), summing to 11 min."]}}